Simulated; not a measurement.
{"formula": "Mg5Cu4Ag", "space_group": "P4/mmm", "property": "plasma frequency and Fermi velocity", "method": {"name": "r²SCAN", "program": "The DFT code and BoltzTraP2 26.3.1", "known_error": "In our tests on 28 metals, its plasma frequencies missed the measured ones by 13% in the median and were mostly too high, most of all in the magnets Fe and FeSn, at 1.7 and 2.6 times the measured."}, "notes": ["BoltzTraP2 interpolated the bands from 2079 irreducible k-points. The sums over the Fermi surface are at 300 K, without spin–orbit coupling. The plasma frequency is Drude's, unscreened. All electrons are taken to have one mean free path λ, which isn't calculated. Correlations that make electrons heavier are left out."], "values": {"plasma_frequency_eV": 7.99, "rms_fermi_velocity_1e5_m_per_s": 11.8, "resistivity_times_mean_free_path_1e-16_ohm_m2": 9.38, "lowest_plasma_frequency_eV": 7.76, "highest_plasma_frequency_eV": 8.11, "resistivity_times_mean_free_path_along_best_axis_1e-16_ohm_m2": 8.93, "resistivity_times_mean_free_path_along_worst_axis_1e-16_ohm_m2": 10.4}, "structure": {"cell": {"a": 3.133, "c": 16.044}, "sites": [["Mg", "1a", 0, 0, 0], ["Mg", "2g", 0, 0, 0.1934], ["Mg", "2g", 0, 0, 0.3875], ["Cu", "2h", 0.5, 0.5, 0.097], ["Cu", "2h", 0.5, 0.5, 0.2892], ["Ag", "1d", 0.5, 0.5, 0.5]], "relaxed_in": "r²SCAN", "starting_structure": "a calculated one from the Alexandria database"}, "ground_state": {"method": "r²SCAN", "program": "dft", "energy_above_hull_meV_per_atom": 43, "magnetic_order": "none"}, "notes_on_the_results": {"notes": ["The plasma frequency is 8.11 eV in the ab plane and 7.76 along c, with a root mean square of 7.99. On their own k-mesh, these sums have 0.28 states per eV and atom at the Fermi level.", "The resistivity times λ is 8.93 × 10⁻¹⁶ Ω m² in the ab plane and 10.4 along c, with a harmonic mean of 9.38."]}, "run_times": {"this_property": ["r²SCAN single point with band energies (10 atoms, 324 k-points, bands at 63 k-points): 21 s on 4 vCPUs (AMD EPYC).", "r²SCAN single point with band energies, 9 runs (10 atoms, 324 k-points): from 10 s (bands at 144 k-points) to 25 s (bands at 1,039 k-points) on 16 vCPUs (AMD EPYC), summing to 2.6 min.", "BoltzTraP2, band interpolation and Boltzmann transport, 5 runs (10 atoms): from 16 s (6 bands, 63 irreducible k-points) to 55 s (9 bands, 2,079 irreducible k-points) on 4 vCPUs (AMD EPYC), summing to 2.3 min.", "Together these used 52 vCPU-minutes."]}}